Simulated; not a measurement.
{"series": "The ions of CuFX, in the gas", "what_changes": "the ligand X", "about": "These values are gathered from the members' own records, and the series may have further members that aren't given here. A pair of members is compared in the methods that have both. The methods disagree on it if two put it in opposite orders, each by more than any stated margin, and it's otherwise too close to tell if one is within that margin. Signs are counted likewise. A percentage is null where the mean size is within the margin. Agreement between methods doesn't show that they're right.", "quantities": [{"quantity": "the vertical ionisation energy, in eV", "methods_and_checks": ["Single points in PySCF, in a triple-zeta basis with diffuse functions (quadruple zeta for CCSD(T)), on ωB97X-D3(BJ) structures, with a shared spin–orbit shift and, unless the value is vertical, zero-point energy. A member may never have been made. The check that follows covers only the members that are marked as within it. On 24 measured vertical ionisation energies of transition metals' compounds (d⁰ and d¹⁰ halides and oxides, metallocenes and two carbonyls), ωB97M-V is off by a mean of 0.22 eV (2.3%), which passes the limit of 5% that was set beforehand, as do its trends."], "members": [{"member": "CuHF (X = H)", "ωB97M-V": 12.13, "PBE0-D3(BJ)": 11.98, "r²SCAN-D4": 11.73, "B2GP-PLYP-D3(BJ)": 11.77, "CCSD(T)": 12.31}, {"member": "CuF2 (X = F)", "note": "It's within the check. In r²SCAN-D4, CuF2⁺ at the neutral's structure slid away from the electronic state that it started in.", "ωB97M-V": 13.15, "PBE0-D3(BJ)": 12.77, "r²SCAN-D4": 12.23, "B2GP-PLYP-D3(BJ)": 13.35, "CCSD(T)": 13.43}, {"member": "CuFCl (X = Cl)", "note": "It's within the check. In r²SCAN-D4, CuFCl⁺ at the neutral's structure slid away from the electronic state that it started in. In r²SCAN-D4, CuFCl slid away from the electronic state that it started in.", "ωB97M-V": 11.79, "PBE0-D3(BJ)": 11.65, "r²SCAN-D4": 11.28, "B2GP-PLYP-D3(BJ)": 11.87, "CCSD(T)": 11.86}, {"member": "CuF(NH2) (X = NH2, amido)", "ωB97M-V": 10.07, "PBE0-D3(BJ)": 10.0, "r²SCAN-D4": 10.13, "B2GP-PLYP-D3(BJ)": 9.82, "CCSD(T)": 10.08}, {"member": "CuF(OH) (X = OH, hydroxo)", "ωB97M-V": 11.36, "PBE0-D3(BJ)": 11.22, "r²SCAN-D4": 11.05, "B2GP-PLYP-D3(BJ)": 11.4, "CCSD(T)": 11.45}, {"member": "CuF(hfac) (X = hfac, hexafluoroacetylacetonato)", "ωB97M-V": 10.55, "PBE0-D3(BJ)": 10.48, "r²SCAN-D4": 10.11, "B2GP-PLYP-D3(BJ)": 10.74}, {"member": "CuF(dmap) (X = dmap, 1-dimethylamino-2-propoxo)", "ωB97M-V": 8.85, "PBE0-D3(BJ)": 8.61, "r²SCAN-D4": 8.22, "B2GP-PLYP-D3(BJ)": 9.03}], "agreement": {"margin": 0.05, "all methods": {"on_each_member's_sign": {"agree": 7, "disagree": 0}, "on_each_pair's_order": {"agree": 19, "disagree": 1, "too_close_to_tell": 1}}, "PBE0-D3(BJ) against ωB97M-V": {"on_each_member's_sign": {"agree": 7, "disagree": 0}, "on_each_pair's_order": {"agree": 21, "disagree": 0}, "mean_difference": -0.17, "mean_absolute_difference_as_percent_of_the_mean_size": 1.5, "mean_absolute_difference_in_changes_between_members_as_percent_of_their_mean_size": 7.0}, "r²SCAN-D4 against ωB97M-V": {"on_each_member's_sign": {"agree": 7, "disagree": 0}, "on_each_pair's_order": {"agree": 20, "disagree": 0, "too_close_to_tell": 1}, "mean_difference": -0.45, "mean_absolute_difference_as_percent_of_the_mean_size": 4.2, "mean_absolute_difference_in_changes_between_members_as_percent_of_their_mean_size": 20.2}, "B2GP-PLYP-D3(BJ) against ωB97M-V": {"on_each_member's_sign": {"agree": 7, "disagree": 0}, "on_each_pair's_order": {"agree": 20, "disagree": 1}, "mean_difference": 0.0114, "mean_absolute_difference_as_percent_of_the_mean_size": 1.7, "mean_absolute_difference_in_changes_between_members_as_percent_of_their_mean_size": 14.8}, "CCSD(T) against ωB97M-V": {"on_each_member's_sign": {"agree": 5, "disagree": 0}, "on_each_pair's_order": {"agree": 10, "disagree": 0}, "mean_difference": 0.126, "mean_absolute_difference_as_percent_of_the_mean_size": 1.1, "mean_absolute_difference_in_changes_between_members_as_percent_of_their_mean_size": 9.4}}}, {"quantity": "the adiabatic ionisation energy, in eV", "methods_and_checks": ["Single points in PySCF, in a triple-zeta basis with diffuse functions (quadruple zeta for CCSD(T)), on ωB97X-D3(BJ) structures, with a shared spin–orbit shift and, unless the value is vertical, zero-point energy. A member may never have been made. Each ion has the lowest form that any start reached. Other isomers weren't searched for, and may lie lower. The check that follows covers only the members that are marked as within it. On 23 measured adiabatic ionisation energies of transition metals' compounds (small oxides, carbonyls, Cp compounds and three monofluorides), ωB97M-V is off by a mean of 0.22 eV (2.9%), which passes the limit of 5% that was set beforehand, as do its trends."], "members": [{"member": "CuHF (X = H)", "note": "CuHF⁺ has 1 stretched or broken Cu–H bond (2.83 Å) and 1 new F–H contact at a bonding distance (0.93 Å). So this value isn't comparable with an intact ion's.", "ωB97M-V": 7.1, "PBE0-D3(BJ)": 7.26, "r²SCAN-D4": 7.77, "B2GP-PLYP-D3(BJ)": 6.61, "CCSD(T)": 7.0}, {"member": "CuF2 (X = F)", "note": "The methods disagree on the spin of CuF2⁺: the singlet is lower in B2GP-PLYP-D3(BJ), by up to 0.05 eV. The relaxed CuF2⁺ is taken as the triplet in every method. In B2GP-PLYP-D3(BJ) the adiabatic ionisation energy is above the vertical one, by up to 0.27 eV in electronic energy, which a method's own lowest structures and states couldn't give. These are single points on ωB97X-D3(BJ)'s, so at least one of the two values is poor there. Its own record has more doubts.", "ωB97M-V": 13.1, "PBE0-D3(BJ)": 12.77, "r²SCAN-D4": 12.24, "B2GP-PLYP-D3(BJ)": 13.6, "CCSD(T)": 13.41}, {"member": "CuFCl (X = Cl)", "note": "In r²SCAN-D4 the adiabatic ionisation energy is above the vertical one, by up to 0.27 eV in electronic energy, which a method's own lowest structures and states couldn't give. These are single points on ωB97X-D3(BJ)'s, so at least one of the two values is poor there. In r²SCAN-D4, CuFCl slid away from the electronic state that it started in. Its own record has more doubts.", "ωB97M-V": 11.64, "PBE0-D3(BJ)": 11.56, "r²SCAN-D4": 11.51, "B2GP-PLYP-D3(BJ)": 11.67, "CCSD(T)": 11.69}, {"member": "CuF(NH2) (X = NH2, amido)", "note": "The singlet of CuF(NH2)⁺ lies too close to its triplet to be sure of its spin.", "ωB97M-V": 9.86, "PBE0-D3(BJ)": 9.82, "r²SCAN-D4": 10.03, "B2GP-PLYP-D3(BJ)": 9.59, "CCSD(T)": 9.88}, {"member": "CuF(OH) (X = OH, hydroxo)", "note": "In r²SCAN-D4 the adiabatic ionisation energy is above the vertical one, by up to 0.12 eV in electronic energy, which a method's own lowest structures and states couldn't give. These are single points on ωB97X-D3(BJ)'s, so at least one of the two values is poor there. The singlet of CuF(OH)⁺ lies too close to its triplet to be sure of its spin.", "ωB97M-V": 11.13, "PBE0-D3(BJ)": 11.07, "r²SCAN-D4": 11.14, "B2GP-PLYP-D3(BJ)": 11.1, "CCSD(T)": 11.22}, {"member": "CuF(hfac) (X = hfac, hexafluoroacetylacetonato)", "note": "The singlet of CuF(hfac)⁺ lies too close to its triplet to be sure of its spin.", "ωB97M-V": 10.1, "PBE0-D3(BJ)": 10.1, "r²SCAN-D4": 10.01, "B2GP-PLYP-D3(BJ)": 10.25}, {"member": "CuF(dmap) (X = dmap, 1-dimethylamino-2-propoxo)", "note": "In ωB97M-V the form found of CuF(dmap)⁺ lies 0.92 eV above CuF and dmap⁺ (rearranged), so it's at best metastable, and a loose complex of those would be lower. The singlet of CuF(dmap)⁺ lies too close to its triplet to be sure of its spin.", "ωB97M-V": 8.61, "PBE0-D3(BJ)": 8.43, "r²SCAN-D4": 8.16, "B2GP-PLYP-D3(BJ)": 8.74}], "agreement": {"margin": 0.05, "all methods": {"on_each_member's_sign": {"agree": 7, "disagree": 0}, "on_each_pair's_order": {"agree": 20, "disagree": 0, "too_close_to_tell": 1}}, "PBE0-D3(BJ) against ωB97M-V": {"on_each_member's_sign": {"agree": 7, "disagree": 0}, "on_each_pair's_order": {"agree": 21, "disagree": 0}, "mean_difference": -0.0757, "mean_absolute_difference_as_percent_of_the_mean_size": 1.2, "mean_absolute_difference_in_changes_between_members_as_percent_of_their_mean_size": 7.4}, "r²SCAN-D4 against ωB97M-V": {"on_each_member's_sign": {"agree": 7, "disagree": 0}, "on_each_pair's_order": {"agree": 20, "disagree": 0, "too_close_to_tell": 1}, "mean_difference": -0.0971, "mean_absolute_difference_as_percent_of_the_mean_size": 3.3, "mean_absolute_difference_in_changes_between_members_as_percent_of_their_mean_size": 23.6}, "B2GP-PLYP-D3(BJ) against ωB97M-V": {"on_each_member's_sign": {"agree": 7, "disagree": 0}, "on_each_pair's_order": {"agree": 21, "disagree": 0}, "mean_difference": 0.00286, "mean_absolute_difference_as_percent_of_the_mean_size": 2.2, "mean_absolute_difference_in_changes_between_members_as_percent_of_their_mean_size": 15.7}, "CCSD(T) against ωB97M-V": {"on_each_member's_sign": {"agree": 5, "disagree": 0}, "on_each_pair's_order": {"agree": 10, "disagree": 0}, "mean_difference": 0.074, "mean_absolute_difference_as_percent_of_the_mean_size": 1.1, "mean_absolute_difference_in_changes_between_members_as_percent_of_their_mean_size": 6.5}}}, {"quantity": "the adiabatic electron affinity, in eV", "methods_and_checks": ["Single points in PySCF, in a triple-zeta basis with diffuse functions (quadruple zeta for CCSD(T)), on ωB97X-D3(BJ) structures, with a shared spin–orbit shift and, unless the value is vertical, zero-point energy. A member may never have been made. Each ion has the lowest form that any start reached. Other isomers weren't searched for, and may lie lower. The check that follows covers only the members that are marked as within it. On 36 measured adiabatic electron affinities of transition metals' compounds (mostly oxides and carbonyls, with only two halides), ωB97M-V is off by a mean of 0.20 eV (9.8%), which passes the limit of 12% that was set beforehand, as do its trends."], "members": [{"member": "CuHF (X = H)", "ωB97M-V": 2.96, "PBE0-D3(BJ)": 2.86, "r²SCAN-D4": 2.99, "B2GP-PLYP-D3(BJ)": 3.56, "CCSD(T)": 3.08}, {"member": "CuF2 (X = F)", "ωB97M-V": 3.34, "PBE0-D3(BJ)": 3.2, "r²SCAN-D4": 3.32, "B2GP-PLYP-D3(BJ)": 3.9, "CCSD(T)": 3.42}, {"member": "CuFCl (X = Cl)", "note": "In r²SCAN-D4, CuFCl slid away from the electronic state that it started in.", "ωB97M-V": 3.82, "PBE0-D3(BJ)": 3.68, "r²SCAN-D4": 3.56, "B2GP-PLYP-D3(BJ)": 4.38, "CCSD(T)": 3.93}, {"member": "CuF(NH2) (X = NH2, amido)", "note": "The double hybrid lies 0.87 eV outside the other functionals' range for this value. Either side may be wrong, as where one determinant describes a species badly.", "ωB97M-V": 2.37, "PBE0-D3(BJ)": 2.17, "r²SCAN-D4": 2.02, "B2GP-PLYP-D3(BJ)": 3.24, "CCSD(T)": 2.53}, {"member": "CuF(OH) (X = OH, hydroxo)", "note": "The double hybrid lies 0.74 eV outside the other functionals' range for this value. Either side may be wrong, as where one determinant describes a species badly.", "ωB97M-V": 2.96, "PBE0-D3(BJ)": 2.77, "r²SCAN-D4": 2.66, "B2GP-PLYP-D3(BJ)": 3.7, "CCSD(T)": 3.13}, {"member": "CuF(hfac) (X = hfac, hexafluoroacetylacetonato)", "ωB97M-V": 3.12, "PBE0-D3(BJ)": 2.94, "r²SCAN-D4": 2.91, "B2GP-PLYP-D3(BJ)": 3.7}, {"member": "CuF(dmap) (X = dmap, 1-dimethylamino-2-propoxo)", "ωB97M-V": 1.82, "PBE0-D3(BJ)": 1.65, "r²SCAN-D4": 1.63, "B2GP-PLYP-D3(BJ)": 2.39}], "agreement": {"margin": 0.05, "all methods": {"on_each_member's_sign": {"agree": 7, "disagree": 0}, "on_each_pair's_order": {"agree": 18, "disagree": 2, "too_close_to_tell": 1}}, "PBE0-D3(BJ) against ωB97M-V": {"on_each_member's_sign": {"agree": 7, "disagree": 0}, "on_each_pair's_order": {"agree": 20, "disagree": 0, "too_close_to_tell": 1}, "mean_difference": -0.16, "mean_absolute_difference_as_percent_of_the_mean_size": 5.5, "mean_absolute_difference_in_changes_between_members_as_percent_of_their_mean_size": 5.4}, "r²SCAN-D4 against ωB97M-V": {"on_each_member's_sign": {"agree": 7, "disagree": 0}, "on_each_pair's_order": {"agree": 19, "disagree": 1, "too_close_to_tell": 1}, "mean_difference": -0.186, "mean_absolute_difference_as_percent_of_the_mean_size": 6.7, "mean_absolute_difference_in_changes_between_members_as_percent_of_their_mean_size": 21.9}, "B2GP-PLYP-D3(BJ) against ωB97M-V": {"on_each_member's_sign": {"agree": 7, "disagree": 0}, "on_each_pair's_order": {"agree": 19, "disagree": 0, "too_close_to_tell": 2}, "mean_difference": 0.64, "mean_absolute_difference_as_percent_of_the_mean_size": 22.0, "mean_absolute_difference_in_changes_between_members_as_percent_of_their_mean_size": 16.3}, "CCSD(T) against ωB97M-V": {"on_each_member's_sign": {"agree": 5, "disagree": 0}, "on_each_pair's_order": {"agree": 9, "disagree": 0, "too_close_to_tell": 1}, "mean_difference": 0.128, "mean_absolute_difference_as_percent_of_the_mean_size": 4.1, "mean_absolute_difference_in_changes_between_members_as_percent_of_their_mean_size": 7.0}}}, {"quantity": "the peak of the total cross section for ionisation by electrons, in Å²", "methods_and_checks": ["The binary-encounter-Bethe (BEB) model, on PySCF's Hartree–Fock orbitals with its threshold moved to DFT's ionisation energy, or on G₀W₀'s levels from ωB97X-D3(BJ). Both have core potentials beyond Ne. On 1 measured peak cross section of a transition metal's compound, BEB on Hartree–Fock's levels is off by 0.30 Å² (2.0%), but that is too few to judge."], "members": [{"member": "CuHF (X = H)", "BEB on Hartree–Fock's levels": 4.67, "BEB on G₀W₀'s levels": 5.03}, {"member": "CuF2 (X = F)", "BEB on Hartree–Fock's levels": 4.93, "BEB on G₀W₀'s levels": 5.67}, {"member": "CuFCl (X = Cl)", "note": "In r²SCAN-D4, CuFCl slid away from the electronic state that it started in.", "BEB on Hartree–Fock's levels": 6.74, "BEB on G₀W₀'s levels": 7.4}, {"member": "CuF(NH2) (X = NH2, amido)", "BEB on Hartree–Fock's levels": 6.21, "BEB on G₀W₀'s levels": 7.34}, {"member": "CuF(OH) (X = OH, hydroxo)", "BEB on Hartree–Fock's levels": 5.61, "BEB on G₀W₀'s levels": 6.43}, {"member": "CuF(hfac) (X = hfac, hexafluoroacetylacetonato)", "BEB on Hartree–Fock's levels": 17.5, "BEB on G₀W₀'s levels": 21.3}, {"member": "CuF(dmap) (X = dmap, 1-dimethylamino-2-propoxo)", "BEB on Hartree–Fock's levels": 18.6, "BEB on G₀W₀'s levels": 21.2}], "agreement": {"BEB on G₀W₀'s levels against BEB on Hartree–Fock's levels": {"on_each_member's_sign": {"agree": 7, "disagree": 0}, "on_each_pair's_order": {"agree": 20, "disagree": 1}, "mean_difference": 1.44, "mean_absolute_difference_as_percent_of_the_mean_size": 15.7, "mean_absolute_difference_in_changes_between_members_as_percent_of_their_mean_size": 21.4}}}, {"quantity": "the mean static electronic polarisability, in Å³", "methods_and_checks": ["ωB97M-V without its VV10 term, in PySCF, with all electrons in x2c-TZVPPall and diffuse functions. The polarisability is the electronic part alone, from the dipole in small static fields. The check that follows covers only the members that are marked as within it. On 16 measured polarisabilities (of hydrides, halides, three metallocenes and OsO4), ωB97M-V is off by a mean of 0.31 Å³ (3.6%), which passes the limit of 6% that was set beforehand, as do its trends."], "members": [{"member": "CuHF (X = H)", "ωB97M-V": 3.99}, {"member": "CuF2 (X = F)", "ωB97M-V": 3.23}, {"member": "CuFCl (X = Cl)", "note": "In r²SCAN-D4, CuFCl slid away from the electronic state that it started in.", "ωB97M-V": 5.89}, {"member": "CuF(NH2) (X = NH2, amido)", "ωB97M-V": 6.34}, {"member": "CuF(OH) (X = OH, hydroxo)", "ωB97M-V": 5.18}, {"member": "CuF(hfac) (X = hfac, hexafluoroacetylacetonato)", "ωB97M-V": 14.5}, {"member": "CuF(dmap) (X = dmap, 1-dimethylamino-2-propoxo)", "ωB97M-V": 14.5}]}]}